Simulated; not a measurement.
{"material": "amorphous Si₃N₄", "nominal_atomic_percent": {"N": 57.14, "Si": 42.86}, "how_its_cells_were_made": "The learned potential PET-MAD-S 1.6 cooled 6 melts of about 98 atoms (starting temperature 3700 to 4200 K) at 82 to 93 K/ps, with its pressure corrected to DFT's, to 45% of their starting temperature, and then to 300 K in a few ps. VASP, in r²SCAN+rVV10 without spin, then relaxed each glass's atoms and volume at 0 K. Springs kept the hot anions from pairing. So fast a quench leaves more disorder than a real glass has, and the composition may really crystallise or unmix.", "cell": "Number 5 of 6. One cell's values scatter about the glass's.", "atoms_in_the_cell": {"N": 56, "Si": 42}, "structure": {"method": "A learned potential's quench, last relaxed in r²SCAN+rVV10 by our DFT code.", "cubic_cell_side_angstrom": 10.241, "positions_angstrom": {"N": [[1.78, 2.63, 8.89], [3.7, 2.64, 1.04], [0.15, 1.21, 7.12], [5.61, 9.04, 3.75], [9.79, 3.93, 7.42], [9.23, 2.69, 9.77], [6.8, 6.32, 3.81], [0.73, 7.74, 3.59], [9.05, 7.19, 5.33], [7.08, 4.1, 8.66], [2.54, 3.63, 3.55], [7.52, 10.14, 0.44], [0.98, 2.11, 4.47], [0.33, 5.13, 3.46], [7.66, 9.02, 8.08], [6.06, 2.61, 6.21], [3.09, 9.0, 5.23], [0.95, 6.56, 9.03], [9.48, 2.77, 2.43], [3.77, 7.58, 10.18], [4.82, 0.14, 1.16], [7.11, 1.0, 2.91], [8.61, 2.14, 5.01], [3.71, 7.58, 7.11], [4.87, 4.83, 10.08], [2.61, 0.23, 7.65], [7.65, 4.89, 6.06], [5.27, 10.09, 6.98], [3.21, 8.78, 2.43], [8.83, 6.34, 8.18], [6.02, 6.91, 8.89], [9.46, 5.25, 0.81], [1.7, 6.69, 1.35], [9.89, 0.19, 9.35], [1.84, 1.07, 1.06], [7.26, 1.39, 8.46], [4.63, 2.42, 8.37], [5.72, 7.53, 1.41], [1.15, 3.77, 1.27], [6.36, 7.36, 6.36], [8.57, 7.67, 0.05], [10.03, 9.53, 1.69], [3.07, 6.5, 3.99], [1.28, 6.47, 6.04], [1.6, 9.06, 9.68], [3.26, 2.6, 6.14], [6.45, 2.59, 0.73], [0.13, 8.67, 7.17], [4.8, 4.59, 4.78], [8.03, 8.63, 2.88], [3.58, 1.01, 3.56], [7.68, 9.61, 5.52], [4.73, 4.97, 7.33], [10.01, 9.97, 4.69], [7.11, 3.6, 3.75], [4.88, 4.8, 2.36]], "Si": [[7.61, 7.52, 8.84], [6.44, 7.7, 2.93], [0.09, 2.6, 8.23], [6.41, 0.9, 1.28], [10.06, 1.35, 5.43], [7.53, 2.72, 9.54], [4.38, 8.68, 1.15], [5.01, 3.68, 1.07], [0.76, 10.12, 0.43], [0.25, 6.44, 4.61], [2.06, 7.49, 10.02], [3.62, 4.89, 3.62], [0.85, 9.99, 8.08], [8.19, 0.09, 9.07], [0.35, 6.97, 7.46], [2.69, 2.22, 4.53], [8.13, 2.33, 3.34], [9.28, 8.89, 5.84], [5.33, 4.08, 8.63], [7.11, 9.86, 3.9], [6.02, 4.81, 3.6], [9.68, 3.49, 0.91], [8.37, 4.71, 7.62], [2.8, 7.27, 5.59], [5.13, 6.53, 0.07], [5.84, 1.48, 7.49], [7.48, 6.44, 5.39], [3.67, 9.38, 6.85], [6.62, 9.04, 6.71], [9.62, 6.37, 9.8], [3.45, 1.1, 1.78], [7.42, 3.29, 5.43], [2.99, 1.95, 7.78], [8.48, 8.95, 1.19], [2.22, 7.46, 2.8], [2.13, 2.65, 0.36], [0.78, 3.38, 3.3], [9.95, 9.05, 3.29], [3.91, 9.56, 3.85], [5.14, 6.64, 7.38], [0.66, 5.42, 1.76], [4.66, 3.67, 6.15]]}}, "density": {"method": "The volume that VASP's r²SCAN+rVV10 gave after the learned potential's quench.", "known_error": "It was 4% from the measured density (root mean square) in 45 oxide glasses and dense films.", "g_per_cm3": 3.04}, "thermal_conductivity": {"method": "Calculated by the harmonic theory of Allen and Feldman, in r²SCAN+rVV10 without spin, by our plane-wave PAW DFT code. That relaxed the cell's atoms again at its volume, to 0.003 eV/Å, and found its force constants by perturbation theory, at 500 eV and Γ. They were interpolated to 4×4×4 wavevectors, with the long-ranged forces of the Born charges. A mode's diffusivity sums its couplings to the others by the heat flux, and we gave that sum's delta function a Gaussian's standard deviation of 1.9 meV, which is four spacings of the lower half of the modes. The modes have Bose–Einstein statistics, and the structure is frozen at every temperature. Anharmonicity, the long free paths of sound waves, any electrons' heat and a film's interfaces are left out.", "known_error": "It usually reads low, and it failed its check on films. For about 55 bulk oxide glasses at room temperature, it gave a median 0.8 of the measured value, and 0.65 to 1.1 for eight in ten. About a quarter of those were measured as diffusivities, which we multiplied by our own heat capacities. For 19 oxide and nitride films the median was 0.8 too, but that range was 0.5 to 1.6, and it predicted the changes between one laboratory's films no better than assuming none. In–Zn and In–Ga–Zn oxides read 0.45 to 0.75, and no oxide of Hf or Zr could be checked. Other temperatures are nearly unchecked, and the cold values can be much lower still, as Si₃N₄'s was at 100 K.", "cautions": ["Some of these results are doubtful; see the notes after them."], "at_300_k_w_per_m_k": 1.59, "along_x_y_and_z_at_300_k_w_per_m_k": [1.5, 1.61, 1.67], "by_temperature_w_per_m_k": {"100 K": 0.552, "150 K": 0.921, "200 K": 1.21, "250 K": 1.43, "300 K": 1.59, "400 K": 1.81, "500 K": 1.94, "600 K": 2.02}, "notes_on_the_results": {"cautions": ["In this cell, halving or doubling the Gaussian changes the value at 300 K by 11%.", "In this cell, halving or doubling the Gaussian changes the value at 100 K by 26%."]}}, "dielectric_response": {"method": "Perturbation theory in r²SCAN+rVV10 by our DFT code, on a shifted 2×2×2 mesh, with the ions' part from the harmonic modes at Γ. One soft mode can dominate that part in a cell.", "known_error": "These weren't themselves checked against measurements. In 356 oxide cells both constants were a median 2% above those of a method in VASP, whose static constant erred by about 25% against measured oxides. That one was 1.6 to 1.8 times too high for five of nine films with much La or Zr, and only 0.4 to 0.6 of the four highest measured constants, those of Nb₂O₅, SrTa₂O₆, LaLuO₃ and a bismuth borate.", "electronic_dielectric_constant": 4.1, "static_dielectric_constant": 8.22, "mean_born_charges_e": {"N": -2.48, "Si": 3.3}}, "run_times": ["r²SCAN+rVV10 relaxation, perturbation theory with a field and Allen–Feldman sums in our DFT code (98 atoms): 295 s on 16 vCPUs (AMD EPYC)."]}